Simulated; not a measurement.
{"formula": "Y2PtSn", "space_group": "P2_1/m", "property": "surface energy and work function", "of": {"face": "(0 0 1)", "termination": "Y, with Sn at 0.86 Å beneath it as cut"}, "method": {"name": "r²SCAN on a slab", "program": "dft", "known_error": "In our r²SCAN tests, work functions were 0.2 eV too low on average and up to 0.7 (37 faces of 16 crystals), and five elements' mean surface energies within 21% of measurement; compounds' are untested."}, "notes": ["The surface stress is rough: in our test on one face of a metal, it went from 0.8 to 1.9 N/m with the mesh and the thickness.", "The cut breaks 15.2 Y–Sn (3.18 Å), 7.6 Y–Pt (3.32 Å) and 7.6 Y–Y (3.78 Å) bonds per nm², for the two new faces together.", "The slab is bare and stoichiometric. A learned potential (PET-OMat) chose its cut and starting positions, from which r²SCAN relaxed it. A reconstruction may have been missed, and no other thickness was tried.", "The values leave out spin–orbit coupling."], "structure": {"cell": {"a": 6.067, "b": 4.352, "c": 8.157, "beta": 111.22}, "sites": [["Y", "2e", 0.205, 0.25, 0.4472], ["Y", "2e", 0.2287, 0.25, 0.9051], ["Pt", "2e", 0.6669, 0.25, 0.2945], ["Sn", "2e", 0.6751, 0.25, 0.7925]], "relaxed_in": "r²SCAN", "starting_structure": "a calculated one from the Alexandria database", "slab": {"atoms": 16, "thickness_A": 15.2, "surface_cell": {"a": 4.35, "b": 6.07, "gamma": 90.0}}}, "values": {"surface_energy_J_per_m2": 1.08, "work_function_eV": 2.79, "tensile_surface_stress_averaged_over_directions_N_per_m": 1.1, "outer_atoms_move_out_from_slab_middle_A": {"Y": -0.18}}, "ground_state": {"method": "r²SCAN", "program": "dft", "energy_above_hull_meV_per_atom": 0, "magnetic_order": "none"}, "run_times": {"this_property": ["The learned potential PET-OMat, first guess at the structure, which DFT may not use (8 atoms): 7 s on 4 vCPUs (Intel Xeon).", "The learned potential PET-OMat, screening and relaxations of candidate slabs, 3 runs (at most 112 atoms): from 34 s (1 face) to 2.3 min (14 faces) on 16 vCPUs (AMD EPYC), summing to 3.5 min.", "r²SCAN relaxation in a fixed cell, 3 runs (cell with vacuum): from 14 s (16 atoms, 54 k-points, 4 steps) to 43 s (24 atoms, 45 k-points, 5 steps) on 16 vCPUs, summing to 90 s.", "r²SCAN single point, 5 runs: from 12 s (16 atoms, 117 k-points, cell with vacuum) to 46 s (24 atoms, 91 k-points, cell with vacuum) on 16 vCPUs, summing to 2.0 min.", "r²SCAN single point (8 atoms, 1,092 k-points): 2.0 min on 4 vCPUs (Intel Xeon Platinum 8488C).", "Together these used 2.0 vCPU-hours.", "These runs were for 3 cuts of its faces together."]}}